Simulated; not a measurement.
{"formula": "Ba8RhAs3Cl4", "space_group": "R-3m", "property": "refractive index and optical absorption", "method": {"name": "r²SCAN+rVV10 by independent particles, moved to HSE06's gap, without excitons, local fields, phonons or spin–orbit coupling", "program": "dft", "known_error": "In our tests on 54 crystals with direct gaps over 1.2 eV, it missed the refractive index measured below the gap by 3% on average, while Abbe numbers were about a quarter too high, and absorption near the edge was often only half the measured."}, "notes": ["The onsets share the error of HSE06's gap. In our tests on 13 compounds of Ru, Rh or Os without moments, to which it gave under 2.3 eV, HSE06's gap was always wider than the measured one, by 0.35 eV on average.", "The remaining notes are on the crystal's structure and ground state.", "In our tests on compounds of Rh, Ir, Pd, Pt or Au with oxygen or a halogen, the gap in r²SCAN+rVV10 was typically 30 to 50% narrower than HSE06's, which may itself be too wide."], "caution": "Some of these results are doubtful; see the notes after them.", "structure": {"cell": {"a": 9.305, "c": 22.434}, "sites": [["Ba", "6c", 0, 0, 0.2556], ["Ba", "18h", 0.1621, 0.8379, 0.075], ["Rh", "3a", 0, 0, 0], ["As", "9e", 0.5, 0, 0], ["Cl", "3b", 0, 0, 0.5], ["Cl", "9d", 0.5, 0, 0.5]], "relaxed_in": "r²SCAN+rVV10", "starting_structure": "a calculated one from the Alexandria database"}, "values": {"refractive_index_at_long_wavelengths": 2.55, "electronic_permittivity": 6.48, "refractive_index_at_589_nm": 3.64, "refractive_index_at_589_nm_by_polarisation": {"across c": 3.82, "along c": 3.27}, "birefringence_at_long_wavelengths": 0.083, "birefringence_at_589_nm": 0.555, "abbe_number": null, "onset_of_direct_absorption_at_1_per_μm_eV": 2.02, "onset_above_band_gap_eV": 0.17, "onset_of_direct_absorption_at_10_per_μm_eV": 2.13, "direct_absorption_at_589_nm_per_μm": 6.6, "efficiency_of_an_ideal_solar_cell_0.5_μm_thick_by_direct_absorption_percent": 20.6}, "ground_state": {"method": "r²SCAN+rVV10", "program": "dft", "energy_above_hull_meV_per_atom": 0, "magnetic_order": "none"}, "notes_on_the_results": {"notes": ["Every transition is moved up by 0.35 eV, which makes the least direct gap 1.96 eV, as in HSE06. The band gap in HSE06 is 1.85 eV, and without phonons nothing is absorbed between the two. The calculated cell is nearly 4 copies of a smaller one, whose bands it folds together, so the least direct gap here may be an indirect gap of that smaller cell.", "The transition across r²SCAN+rVV10's least direct gap, at Γ in this cell's folded zone, is weak: its Kane energy 2|p|²/m is 0.17 eV, as a mean over polarisations (0.26 across c and 0.00 along c). Several states lie at each end, and the Kane energy is summed over those at one end. The first transition at that point whose mean Kane energy is 1 eV or more lies 0.93 eV higher.", "Some polarisation reaches 1 per μm at 2.00 eV, and at 2.12 eV all of them do, a spread of 0.12 eV. By axis, it is first reached at 2.00 eV across c and 2.12 eV along c.", "Up to 9 eV, the mean ε₂, smoothed by 0.1 eV, has peaks of 9.9 at 2.7 eV and 5.4 at 4.7 eV.", "Light of 589 nm lies above the direct gap, so the index there is the real part of a complex one, which we haven't tested and which can change fast with the wavelength. The mean index rises by 0.3461 from 656 to 486 nm, for an Abbe number of 7.7, which doesn't count, since the crystal absorbs at or near those wavelengths.", "Sunlight (AM1.5G) offers 18.3 mA/cm² above the band gap of 1.85 eV, of which a film 500 nm thick on a mirror, with no reflection at its front, absorbs 14.5 by direct transitions. With only the radiative loss of a perfect absorber with that gap, a film's efficiency would be 20.6%.", "Spin–orbit coupling, which is left out, narrows the band gap by 0.05 eV, and may move the onsets by as much."]}, "run_times": {"this_property": ["HSE06 single point with band energies (16 atoms, 16 k-points, bands at 2 k-points): 31 s on 16 vCPUs (Intel Xeon).", "r²SCAN+rVV10 single point with independent-particle optics (16 atoms, 3×3×3 k-mesh, 226 bands, k·p interpolation between the k-points): 1.7 min on 4 vCPUs (Intel Xeon).", "r²SCAN+rVV10 single point with independent-particle optics (16 atoms, 3×3×3 k-mesh, 1 k-point for the optics, 78 empty bands): 49 s on 4 vCPUs (Intel Xeon).", "Together these used 18 vCPU-minutes."]}}